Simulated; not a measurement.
{"material": "amorphous SiO₂/largely crystalline HfO₂ with an oxide layer of 50% Sc and 50% Y", "family": "dipole layers between amorphous silica and largely crystalline hafnia", "design": {"dopant": "Y", "codopant": "Sc", "share": 50}, "added_cations_1e14_per_cm2": {"Sc": 3.63, "Y": 3.63}, "method": "Learned potentials made this structure. NEP89 quenched the two films, and PET-MAD relaxed them, and then, with every mass set to 25 u, melted the middle of the stack at 5000 K, held it at 3200 K for 4.5 ps, cooled it to 1400 K in 9 ps and then to 100 K, and relaxed it. r²SCAN at 500 eV (PAW, Γ point, dipole correction) then relaxed it for up to 12 steps, towards 0.12 eV/Å. Atoms tagged 0 stayed where the potentials put them, and those tagged 2 moved as one body. The undoped stacks' and crystalline oxides' values were calculated beforehand in the DFT code, with the same PAW files. A threshold shift is the vacuum step of a blank, which is the same stack with a layer of HfO₂, less this stack's.", "check_against_measurements": "This method missed its check: for six elements, differences between mean shifts were 0.32 V off, where 0.25 was allowed and predicting no change gives 0.44. That supports a large change's direction, and not its size. The other quantities are unchecked. Measured with Sc alone, in other stacks: −0.05 V for a whole film of its oxide, with fixed charge taken out (Adachi et al., ECS Transactions 11(4), 157, 2007). Measured with Y alone, in other stacks: −0.14 V for 0.1 nm of its oxide, and −0.22 V for 0.7 nm (Zheng et al., IEEE Transactions on Electron Devices, 2022).", "limits": "There is no silicon channel, gate metal or fixed charge, and the layer was put at the interface by hand. The potentials have no explicit long-range electrostatics. PET-MAD's energies favour large dipoles more than r²SCAN's do, so it probably exaggerates differences between layers. The slab's free faces can set its gap. The melt's height is fixed by an assumed volume for each oxide, which the added thickness mostly repeats.", "note": "This is one small glass. Its step scatters from glass to glass by 0.6 to 1.2 V, depending on the layer, so only the mean of many is a prediction. A state's shares are as the DFT code divides it among the atoms, and another division would give other shares.", "zero_of_the_shifts": "The blank only adds HfO₂ to HfO₂, which should shift nothing, yet its vacuum step lies 0.26 ± 0.05 V from that of the stack with no layer, for an unknown cause. So the zero of these shifts is unsure by about that much, and those from the blank were mostly more negative than the measured ones.", "threshold_shift_of_all_cells_V": {"mean": -0.287, "standard_error": 0.081, "cells": 128, "mean_from_the_stack_with_no_layer": -0.023}, "r2SCAN": {"vacuum_step_hafnia_less_silica_eV": -1.12, "slab_gap_eV": 4.316, "highest_filled_state_shares": {"O": 0.95, "Si": 0.02, "Hf": 0.01, "Sc": 0.01, "Y": 0.01}, "lowest_empty_state_shares": {"O": 0.4, "Si": 0.0, "Hf": 0.59, "Sc": 0.0, "Y": 0.01}, "threshold_shift_V": -0.295, "largest_force_left_eV_per_angstrom": 0.116, "dopants": {"Sc": {"effective_coordination_number": 4.54, "oxygen_bond_angstrom": 2.042, "share_of_its_oxygens_on_Si": 0.53, "share_of_its_oxygens_on_Hf": 0.41}, "Y": {"effective_coordination_number": 4.19, "oxygen_bond_angstrom": 2.226, "share_of_its_oxygens_on_Si": 0.35, "share_of_its_oxygens_on_Hf": 0.71}}, "Si_O_Si_bridges": 41, "oxygens_on_one_Si": 14, "O_O_bonds": 0}, "structure_from_the_learned_potentials": {"cell_angstrom": [10.5, 10.5, 29.0], "elements": "O O O O O Si Si O Si Si Si O Si Si O O O Si O Si Si O O Si Si Si O O O O O Si O O O O O O O O Si O O O Si O O O O O O O O Si O O O Si Si O Si Si Si O Si O Si O O O O O Hf O O O Hf O Hf O O O O O O O Hf O O O Hf Hf O O O O Hf O O O O O O Hf Hf O Hf O Hf O O Hf O O Hf Hf O O Hf O Hf O Hf O Hf O Hf O O Hf O Hf O O Hf O O O O O O O Hf Hf Sc O O Y O O O O Y O O O Sc O Sc Y Sc O Y O", "tags": "10101100000011110010110100110001001100111010000101011100101101001011011021122222121211221221222121211111111222211122211221121112221212122121121111111111111111111111", "positions_angstrom": [[9.648, 7.907, 11.068], [6.463, 9.793, 5.262], [5.386, 6.334, 16.402], [7.145, 3.904, 5.643], [8.414, 7.784, 13.515], [9.309, 0.884, 9.009], [5.062, 9.721, 6.1], [4.737, 3.018, 6.186], [2.286, 0.317, 6.179], [1.471, 7.931, 7.448], [6.609, 5.971, 8.535], [3.157, 4.156, 7.916], [2.791, 5.604, 11.871], [1.912, 8.647, 12.747], [1.112, 8.149, 9.044], [4.403, 5.796, 11.752], [5.326, 6.929, 8.161], [5.747, 4.28, 6.378], [3.138, 9.493, 13.276], [3.699, 2.698, 7.376], [0.254, 8.787, 10.255], [5.314, 3.52, 10.803], [3.79, 0.089, 5.544], [5.75, 5.019, 11.293], [8.681, 3.822, 6.211], [6.807, 9.943, 8.529], [9.878, 10.117, 9.871], [5.266, 9.022, 12.061], [4.597, 8.189, 5.99], [6.177, 4.528, 7.928], [0.676, 4.201, 8.554], [4.357, 2.336, 10.164], [8.748, 3.639, 7.83], [8.982, 10.395, 5.323], [2.284, 4.662, 13.05], [6.615, 5.846, 10.157], [1.889, 9.407, 6.891], [8.011, 6.479, 7.814], [9.75, 2.239, 9.751], [7.679, 0.783, 8.917], [2.168, 4.159, 9.257], [4.516, 2.015, 8.594], [6.754, 5.059, 12.568], [9.978, 0.842, 7.539], [9.97, 1.032, 5.923], [5.452, 10.163, 7.639], [8.366, 7.775, 5.5], [2.789, 2.896, 10.192], [2.732, 6.909, 7.196], [1.311, 9.286, 11.404], [0.962, 0.732, 5.315], [1.136, 0.402, 15.518], [4.847, 0.986, 10.967], [0.162, 9.908, 14.726], [9.45, 2.54, 5.564], [2.49, 1.681, 7.053], [7.267, 0.248, 11.934], [7.912, 9.303, 5.841], [5.92, 10.227, 11.227], [6.338, 9.326, 9.91], [9.066, 6.73, 6.555], [4.725, 9.201, 13.593], [4.341, 6.862, 6.851], [4.889, 5.607, 5.946], [4.155, 0.517, 16.435], [9.337, 5.275, 5.873], [9.696, 3.768, 9.159], [7.694, 10.106, 18.474], [0.046, 7.358, 6.885], [2.255, 5.387, 10.336], [9.242, 4.761, 10.305], [7.828, 9.237, 7.475], [9.546, 9.427, 22.198], [0.922, 7.898, 18.661], [1.384, 3.292, 16.108], [0.158, 0.677, 21.919], [6.877, 7.676, 23.289], [5.726, 2.427, 23.728], [4.286, 2.425, 22.209], [2.918, 9.418, 23.671], [9.389, 9.404, 20.171], [0.474, 5.927, 23.734], [3.092, 0.806, 17.679], [5.726, 5.93, 23.728], [1.622, 5.555, 19.23], [9.696, 2.525, 20.167], [6.878, 4.178, 23.294], [2.916, 5.922, 23.682], [3.668, 9.54, 19.985], [0.159, 4.175, 21.922], [9.543, 2.427, 22.201], [2.586, 7.534, 19.575], [2.88, 0.675, 21.723], [5.406, 4.175, 21.913], [2.917, 2.417, 23.687], [10.397, 6.19, 15.997], [9.544, 5.927, 22.197], [5.67, 0.616, 17.109], [0.474, 2.424, 23.738], [0.762, 0.345, 18.934], [6.314, 7.683, 19.211], [3.92, 4.318, 17.752], [4.955, 4.121, 14.624], [3.333, 3.988, 15.874], [10.485, 6.2, 18.078], [3.79, 9.56, 15.905], [7.73, 0.16, 16.468], [5.407, 7.673, 21.903], [4.289, 5.923, 22.208], [2.884, 7.663, 21.723], [8.165, 2.431, 23.666], [8.203, 7.9, 19.504], [4.882, 7.697, 14.217], [9.434, 4.356, 17.813], [1.626, 7.672, 23.308], [1.624, 4.172, 23.314], [8.134, 4.177, 21.709], [7.726, 5.664, 15.279], [5.362, 6.148, 18.397], [8.134, 0.681, 21.709], [6.874, 0.678, 23.292], [9.24, 6.035, 19.939], [2.547, 0.761, 19.656], [8.165, 9.428, 23.659], [2.954, 4.081, 19.513], [8.797, 7.348, 17.69], [9.25, 0.762, 19.309], [2.881, 4.165, 21.73], [0.475, 9.425, 23.735], [4.291, 9.423, 22.2], [3.705, 7.46, 18.014], [1.626, 0.673, 23.31], [4.138, 2.226, 20.051], [0.162, 7.678, 21.914], [8.329, 3.994, 19.472], [5.726, 9.427, 23.722], [8.166, 5.931, 23.661], [1.765, 2.642, 18.919], [8.136, 7.675, 21.707], [7.618, 1.926, 15.35], [4.073, 5.893, 20.077], [5.404, 0.677, 21.907], [1.026, 1.573, 17.123], [8.496, 7.568, 15.586], [5.9, 5.864, 14.474], [2.705, 5.904, 15.52], [7.086, 8.872, 15.926], [8.824, 5.933, 12.032], [7.46, 2.132, 19.185], [9.511, 1.299, 17.306], [2.136, 7.039, 12.47], [9.528, 9.416, 15.782], [9.229, 4.147, 15.603], [6.647, 4.777, 18.916], [9.921, 10.49, 13.425], [0.926, 8.504, 14.091], [8.711, 9.422, 12.364], [5.477, 0.011, 14.144], [3.836, 7.59, 16.039], [5.891, 0.807, 19.293], [1.138, 5.961, 14.231], [9.985, 5.005, 13.637], [5.856, 2.083, 14.175], [4.017, 1.903, 15.546]]}, "structure_after_r2SCAN": {"cell_angstrom": [10.5, 10.5, 29.0], "elements": "O O O O O Si Si O Si Si Si O Si Si O O O Si O Si Si O O Si Si Si O O O O O Si O O O O O O O O Si O O O Si O O O O O O O O Si O O O Si Si O Si Si Si O Si O Si O O O O O Hf O O O Hf O Hf O O O O O O O Hf O O O Hf Hf O O O O Hf O O O O O O Hf Hf O Hf O Hf O O Hf O O Hf Hf O O Hf O Hf O Hf O Hf O Hf O O Hf O Hf O O Hf O O O O O O O Hf Hf Sc O O Y O O O O Y O O O Sc O Sc Y Sc O Y O", "tags": "10101100000011110010110100110001001100111010000101011100101101001011011021122222121211221221222121211111111222211122211221121112221212122121121111111111111111111111", "positions_angstrom": [[9.6, 7.857, 10.955], [6.463, 9.793, 5.262], [5.191, 6.314, 16.246], [7.145, 3.904, 5.643], [8.312, 7.807, 13.329], [9.271, 0.898, 8.99], [5.062, 9.721, 6.1], [4.737, 3.018, 6.186], [2.286, 0.317, 6.179], [1.471, 7.931, 7.448], [6.609, 5.971, 8.535], [3.157, 4.156, 7.916], [2.742, 5.628, 11.82], [1.847, 8.672, 12.631], [1.102, 8.159, 9.023], [4.366, 5.783, 11.747], [5.326, 6.929, 8.161], [5.747, 4.28, 6.378], [3.078, 9.533, 13.099], [3.699, 2.698, 7.376], [0.187, 8.78, 10.191], [5.244, 3.484, 10.792], [3.79, 0.089, 5.544], [5.689, 4.976, 11.268], [8.681, 3.822, 6.211], [6.807, 9.943, 8.529], [9.756, 10.089, 9.837], [5.262, 9.008, 12.03], [4.597, 8.189, 5.99], [6.177, 4.528, 7.928], [0.676, 4.201, 8.554], [4.288, 2.307, 10.153], [8.748, 3.639, 7.83], [8.982, 10.395, 5.323], [2.18, 4.693, 12.971], [6.579, 5.823, 10.157], [1.889, 9.407, 6.891], [8.011, 6.479, 7.814], [9.748, 2.234, 9.742], [7.643, 0.82, 8.871], [2.158, 4.152, 9.238], [4.516, 2.015, 8.594], [6.686, 4.948, 12.53], [9.978, 0.842, 7.539], [9.97, 1.032, 5.923], [5.452, 10.163, 7.639], [8.366, 7.775, 5.5], [2.73, 2.87, 10.164], [2.732, 6.909, 7.196], [1.223, 9.332, 11.318], [0.962, 0.732, 5.315], [1.002, 0.383, 15.335], [4.739, 0.949, 10.949], [0.025, 9.888, 14.563], [9.45, 2.54, 5.564], [2.49, 1.681, 7.053], [7.179, 0.343, 11.892], [7.912, 9.303, 5.841], [5.863, 10.24, 11.208], [6.375, 9.325, 9.918], [9.066, 6.73, 6.555], [4.631, 9.21, 13.534], [4.341, 6.862, 6.851], [4.889, 5.607, 5.946], [3.93, 0.521, 16.207], [9.337, 5.275, 5.873], [9.697, 3.763, 9.15], [7.448, 10.097, 18.218], [0.046, 7.358, 6.885], [2.279, 5.402, 10.269], [9.207, 4.771, 10.252], [7.828, 9.237, 7.475], [9.221, 9.395, 21.976], [0.667, 7.889, 18.446], [1.122, 3.29, 15.876], [-0.166, 0.645, 21.697], [6.552, 7.645, 23.067], [5.401, 2.395, 23.506], [3.961, 2.393, 21.987], [2.593, 9.386, 23.449], [9.102, 9.385, 19.946], [0.149, 5.895, 23.512], [2.864, 0.769, 17.457], [5.401, 5.898, 23.506], [1.352, 5.525, 19.015], [9.413, 2.495, 19.942], [6.553, 4.146, 23.072], [2.592, 5.89, 23.46], [3.371, 9.492, 19.779], [-0.166, 4.143, 21.7], [9.218, 2.395, 21.979], [2.317, 7.504, 19.358], [2.556, 0.643, 21.501], [5.081, 4.143, 21.69], [2.592, 2.386, 23.465], [10.216, 6.232, 15.816], [9.22, 5.895, 21.975], [5.438, 0.628, 16.89], [0.149, 2.392, 23.516], [0.503, 0.341, 18.709], [6.048, 7.691, 19.007], [3.652, 4.294, 17.53], [4.75, 4.114, 14.468], [3.087, 3.969, 15.652], [10.238, 6.18, 17.88], [3.612, 9.548, 15.671], [7.482, 0.155, 16.22], [5.082, 7.641, 21.681], [3.964, 5.891, 21.986], [2.559, 7.631, 21.501], [7.84, 2.399, 23.444], [7.935, 7.871, 19.295], [4.73, 7.678, 14.087], [9.185, 4.346, 17.585], [1.301, 7.64, 23.086], [1.299, 4.14, 23.092], [7.809, 4.145, 21.487], [7.569, 5.665, 15.088], [5.112, 6.134, 18.226], [7.809, 0.649, 21.487], [6.55, 0.646, 23.07], [8.97, 6.005, 19.731], [2.296, 0.726, 19.423], [7.84, 9.396, 23.437], [2.683, 4.048, 19.285], [8.555, 7.331, 17.493], [8.999, 0.739, 19.06], [2.556, 4.133, 21.508], [0.15, 9.393, 23.513], [3.966, 9.391, 21.978], [3.462, 7.443, 17.82], [1.301, 0.641, 23.088], [3.846, 2.205, 19.836], [-0.163, 7.646, 21.692], [8.077, 3.978, 19.239], [5.401, 9.395, 23.5], [7.841, 5.899, 23.439], [1.504, 2.622, 18.666], [7.811, 7.643, 21.485], [7.408, 1.947, 15.123], [3.795, 5.857, 19.866], [5.079, 0.645, 21.685], [0.783, 1.572, 16.911], [8.339, 7.558, 15.411], [5.721, 5.839, 14.351], [2.504, 5.91, 15.379], [6.905, 8.841, 15.705], [8.685, 5.944, 11.94], [7.192, 2.115, 18.947], [9.269, 1.293, 17.058], [2.082, 7.073, 12.345], [9.368, 9.399, 15.589], [9.061, 4.107, 15.373], [6.389, 4.758, 18.731], [9.818, 10.466, 13.246], [0.847, 8.5, 13.96], [8.608, 9.422, 12.177], [5.382, 0.029, 14.072], [3.64, 7.573, 15.869], [5.648, 0.765, 19.072], [0.966, 6.033, 14.094], [9.863, 5.028, 13.482], [5.664, 2.127, 13.957], [3.768, 1.894, 15.315]]}, "run_times": ["melt and quench of 2 cells with the learned potential PET-MAD, 64 runs (164 atoms): 2,066 to 5,312 s each on 4 vCPUs (AMD EPYC, Intel Xeon).", "r²SCAN relaxation, 128 runs (164 atoms): 88 to 698 s each on 16 vCPUs (AMD EPYC, Intel Xeon).", "HSE06 single point, 4 runs (164 atoms): 453 to 908 s each on 16 vCPUs (AMD EPYC, Intel Xeon)."]}